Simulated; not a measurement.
{"material": "Zr₃Ir on AlGaN₂(10-10)", "family": "contacts to nitride semiconductors", "design": {"semiconductor": "AlGaN2", "face": "(10-10)", "contact": "Zr3Ir"}, "name": "Zr₃Ir on AlGaN₂(10-10)", "semiconductor": "AlGaN2", "semiconductor_face": "(10-10)", "contact": "Zr3Ir", "contact_structure": "relaxed from COD 2020030", "contact_space_group": "I-42m", "spin": "none, so any magnetic order is left out", "terminating_element": null, "segregated_element": null, "method": "Periodic cells of alternating semiconductor and contact, each with two interfaces and its own orientation of the contact, which takes the strain. The learned potential PET-MAD chose each cell's endings and arrangement. Our DFT code then relaxed all but the semiconductor's middle in r²SCAN (PAW, 480 eV). A barrier joins r²SCAN's Fermi level to the bulk's HSE06 band edges through the electrostatic potential in that middle, with spin–orbit coupling in the valence edge. It is the named face's, and the interface energy is the mean of that face's and the opposite one's. The interface energy is against the bulk semiconductor and the strained contact, whose strain energy is the learned potential's, at the chemical potentials given, which are in the middle of any range that is left free, and against the pure element for any added atoms. That with no reservoir has each cell at the potentials that favour it least, of those that the two crystals allow with the difference between the two mixed elements held as given. A relaxation has settled once its forces are under 0.12 eV/Å and the next step promises under 0.03 eV, or once they are under 0.35 eV/Å and two steps have gained under 0.03 eV.", "check_against_measurements": {"summary": "This method failed its comparison with measurements on such contacts. Against published electron barriers of 13 contacts on GaN and AlN, it was 1.16 eV off (root mean square), though studies of n-type and p-type layers differ by more than that among themselves. Within one study, the difference between two contacts was 1.00 eV off, which is worse than the 0.42 eV of predicting none. AlGaN₂, BN, most compounds and interface energies are unchecked. That comparison came before the search was made to favour stoichiometric faces, and a rerun of most of its cases was still worse than predicting none. The calculated gaps of GaN and AlN are 3.15 and 5.61 eV, against a measured 3.43 (Liu et al., MRS Proceedings) and 6.02 (Physical Review B 82, 075208, 2010). So these values are this method's, and aren't known to be a real contact's.", "properties": {}}, "notes": ["this face is nonpolar, but the ordered crystal's two sides differ, so the barrier is one side's, and is rough, as the potential's slope in the semiconductor's middle is followed in a straight line to the face", "every interface is clean and at 0 K; the search lets the outer 3 to 4 Å of each crystal mix, which for a reactive metal can take up most or all of the contact, as that may be only 11 Å thick", "the search is short and can miss the lowest arrangement, and the barriers have no image lowering or band bending", "the k-mesh is shifted to leave out the zone's centre, so states at a band's very edge aren't sampled; a negative barrier means that the Fermi level lies in the band, and its size is rough", "VASP supplied the band edges' small steps from the k-mesh to the true extrema, and the spin–orbit shift", "the two mixed elements' chemical potentials differ as the energies of formation of AlN and GaN do, or as nearly as the contact allows", "in choosing the cells, any more or less N than a stoichiometric face has was priced at whichever end of the semiconductor's range of chemical potentials favours it least", "AlGaN₂ is an ordered crystal, which stands for the alloy with equal parts"], "caution": "Some of these results are doubtful; see the notes after them.", "electron_barrier_eV": 1.3, "hole_barrier_eV": 2.88, "hse06_band_gap_eV": 4.18, "interface_energy_J_per_m2": -0.32, "interface_energy_with_no_reservoir_J_per_m2": 0.04, "values_are": "means over the cells", "cells_without_a_result": 0, "barrier_standard_error_eV": 0.14, "barrier_standard_error_is": "from the 0.27 eV by which such a contact's cells usually scatter", "chemical_potentials_against_the_elements_eV": {"Al": -2.6, "Ga": -0.65, "N": -0.65, "Zr": -0.39, "Ir": -1.16}, "cells": [{"contact_face": "(101)", "contact_strains_percent": [3.2, -5.3], "area_angstrom2": 64.1, "formula": "Al36Ga38Ir12N76Zr41", "electron_barrier_eV": 1.11, "hole_barrier_eV": 3.08, "interface_energy_J_per_m2": -0.38, "rough_electron_barrier_at_the_opposite_face_eV": 1.59, "k_mesh": [4, 4, 1], "largest_force_eV_per_angstrom": 0.069, "relaxation_settled": true, "thickest_mixed_layer_angstrom": 2.7, "contact_atoms": 53, "contact_atoms_over_3.6_angstrom_from_the_semiconductors": 30, "structure_from_the_learned_potential": {"lattice_angstrom": [[6.291, 5.098, 0.0], [-6.291, 5.098, 0.0], [4.092, 0.58, 43.037]], "species": ["Zr", "Ir", "Ir", "Zr", "Zr", "Ga", "Zr", "Ir", "Zr", "Zr", "Zr", "Zr", "Zr", "Ga", "N", "Ga", "Ga", "N", "N", "N", "N", "N", "N", "Al", "N", "Al", "Al", "Al", "Ga", "N", "N", "Ga", "N", "N", "Ga", "Ga", "N", "Al", "N", "Al", "Al", "Al", "N", "N", "N", "N", "N", "N", "Ga", "Ga", "Ga", "Ga", "Al", "N", "Al", "N", "Al", "N", "Al", "N", "Ga", "N", "Ga", "N", "Ga", "N", "Ga", "N", "Al", "N", "Al", "N", "Al", "N", "Al", "N", "Ga", "N", "Ga", "N", "Ga", "N", "Ga", "N", "Al", "N", "Al", "N", "Al", "N", "Al", "N", "Ga", "N", "Ga", "N", "Ga", "N", "Ga", "N", "Al", "N", "Al", "N", "Al", "N", "Al", "N", "Ga", "N", "Ga", "N", "Ga", "N", "Ga", "N", "Al", "N", "Al", "N", "Al", "N", "Al", "N", "Ga", "N", "Ga", "N", "Ga", "N", "Ga", "N", "Al", "Al", "Al", "Al", "N", "N", "N", "N", "N", "Ga", "N", "N", "N", "Ga", "Ga", "Ga", "Al", "Al", "Al", "N", "N", "Al", "N", "N", "N", "N", "N", "N", "Ga", "Zr", "Zr", "Zr", "Zr", "Ga", "Zr", "Zr", "Ir", "Zr", "Zr", "Zr", "Ir", "Ir", "Zr", "Zr", "Zr", "Ir", "Zr", "Zr", "Zr", "Zr", "Zr", "Zr", "Ir", "Zr", "Zr", "Zr", "Ir", "Ir", "Zr", "Zr", "Zr", "Ir", "Zr", "Zr", "Zr", "Zr", "Zr", "Zr", "Ir", "Zr", "Zr"], "cartesian_positions_angstrom": [[-5.143, 4.811, -17.359], [3.617, 5.008, -16.942], [-2.575, 5.604, -17.028], [-0.062, 4.647, -16.966], [2.262, 2.792, -16.221], [-0.405, 1.714, -16.264], [-2.706, 3.109, -15.892], [0.897, 7.904, -15.428], [4.76, 4.921, -14.432], [1.659, 5.512, -14.437], [-1.514, 5.938, -14.414], [-4.645, 5.306, -14.282], [-0.087, 2.908, -13.51], [2.995, 2.75, -13.305], [0.021, 5.172, -13.184], [-3.012, 2.642, -13.216], [-0.008, 7.915, -13.168], [-0.016, 0.682, -13.137], [3.233, 5.699, -13.131], [-3.068, 5.784, -13.054], [3.117, 3.225, -11.397], [-0.016, 3.149, -11.358], [-3.152, 3.221, -11.37], [3.152, 5.11, -11.33], [0.014, 8.354, -11.339], [-0.0, 0.082, -11.321], [-3.122, 5.122, -11.298], [0.005, 5.036, -11.3], [-1.592, 7.645, -10.474], [1.57, 5.681, -10.452], [-1.546, 5.683, -10.431], [1.576, 2.533, -10.444], [-4.706, 5.679, -10.425], [4.709, 5.676, -10.421], [1.576, 7.637, -10.436], [-1.584, 2.528, -10.422], [-1.578, 8.3, -8.657], [1.574, 5.102, -8.612], [1.574, 3.21, -8.643], [4.717, 5.094, -8.603], [-4.716, 5.099, -8.603], [-1.566, 5.106, -8.602], [1.574, 8.304, -8.638], [-1.579, 3.213, -8.632], [3.144, 5.676, -7.719], [-0.001, 0.579, -7.718], [-3.143, 5.678, -7.718], [0.005, 5.678, -7.716], [-0.005, 7.642, -7.721], [-3.145, 7.643, -7.718], [0.001, 2.546, -7.716], [3.144, 7.642, -7.708], [0.002, 5.106, -5.892], [-0.0, 3.211, -5.911], [-3.144, 5.107, -5.892], [-3.146, 3.213, -5.907], [3.145, 5.105, -5.893], [3.146, 3.211, -5.912], [0.0, 0.008, -5.893], [-0.002, 8.308, -5.914], [-1.573, 2.55, -4.994], [4.718, 5.681, -4.994], [1.573, 7.647, -4.994], [1.573, 5.681, -4.994], [1.573, 2.55, -4.994], [-4.718, 5.681, -4.994], [-1.573, 7.647, -4.994], [-1.573, 5.681, -4.994], [1.573, 5.109, -3.178], [1.573, 3.217, -3.178], [-1.573, 5.109, -3.178], [-1.573, 3.217, -3.178], [4.718, 5.109, -3.178], [-1.573, 8.314, -3.178], [-4.718, 5.109, -3.178], [1.573, 8.314, -3.178], [0.0, 2.55, -2.27], [0.0, 0.584, -2.27], [-3.145, 2.55, -2.27], [3.145, 5.681, -2.27], [3.145, 2.55, -2.27], [-3.145, 5.681, -2.27], [0.0, 7.647, -2.27], [0.0, 5.681, -2.27], [3.145, 5.109, -0.454], [3.145, 3.217, -0.454], [0.0, 5.109, -0.454], [0.0, 3.217, -0.454], [0.0, 0.012, -0.454], [0.0, 8.314, -0.454], [-3.145, 5.109, -0.454], [-3.145, 3.217, -0.454], [1.573, 2.55, 0.454], [-4.718, 5.681, 0.454], [-1.573, 2.55, 0.454], [4.718, 5.681, 0.454], [-1.573, 7.647, 0.454], [-1.573, 5.681, 0.454], [1.573, 7.647, 0.454], [1.573, 5.681, 0.454], [4.718, 5.109, 2.27], [-1.573, 8.314, 2.27], [1.573, 5.109, 2.27], [1.573, 3.217, 2.27], [-4.718, 5.109, 2.27], [1.573, 8.314, 2.27], [-1.573, 5.109, 2.27], [-1.573, 3.217, 2.27], [3.145, 2.55, 3.178], [-3.145, 5.681, 3.178], [0.0, 2.55, 3.178], [0.0, 0.584, 3.178], [0.0, 7.647, 3.178], [0.0, 5.681, 3.178], [-3.145, 2.55, 3.178], [3.145, 5.681, 3.178], [0.0, 0.012, 4.994], [0.0, 8.314, 4.994], [3.145, 5.109, 4.994], [3.145, 3.217, 4.994], [-3.145, 5.109, 4.994], [-3.145, 3.217, 4.994], [0.0, 5.109, 4.994], [0.0, 3.217, 4.994], [-1.577, 7.656, 5.894], [-1.571, 5.69, 5.906], [1.574, 2.552, 5.889], [-4.719, 5.685, 5.912], [1.575, 7.651, 5.885], [1.57, 5.688, 5.908], [-1.57, 2.548, 5.883], [4.717, 5.682, 5.92], [-1.572, 5.105, 7.687], [1.566, 5.106, 7.694], [-4.717, 5.109, 7.704], [4.719, 5.111, 7.72], [-1.562, 3.212, 7.718], [1.571, 3.219, 7.729], [1.581, 8.31, 7.729], [-1.586, 8.316, 7.749], [-3.136, 5.707, 8.604], [-0.0, 7.644, 8.59], [3.122, 5.675, 8.637], [-0.007, 5.681, 8.629], [0.009, 0.586, 8.64], [3.167, 7.642, 8.602], [0.007, 2.542, 8.615], [-3.167, 7.658, 8.639], [-3.088, 5.179, 10.382], [3.078, 5.081, 10.416], [-0.024, 5.096, 10.404], [-3.033, 3.297, 10.415], [0.019, 8.343, 10.427], [-0.001, 0.062, 10.451], [0.035, 3.194, 10.457], [3.029, 3.183, 10.551], [4.654, 5.659, 11.288], [-4.645, 5.621, 11.404], [1.526, 5.62, 11.426], [-1.546, 5.689, 11.426], [-1.517, 2.718, 11.526], [1.653, 7.774, 11.574], [-1.582, 7.778, 11.685], [1.446, 2.542, 11.887], [4.032, 5.848, 13.325], [0.149, 9.33, 13.363], [0.413, 5.316, 13.393], [-3.006, 5.033, 13.401], [-1.036, 3.189, 14.035], [-2.163, 8.166, 14.941], [1.419, 7.716, 15.017], [-0.107, 0.345, 15.684], [2.518, 5.32, 15.532], [-3.717, 6.115, 15.815], [-1.113, 5.39, 16.007], [1.075, 3.256, 16.203], [-2.1, 2.341, 16.479], [-0.366, 8.352, 17.229], [-4.016, 4.181, 17.714], [1.17, 6.245, 17.957], [-2.487, 6.884, 18.275], [3.864, 4.78, 18.237], [0.259, 1.209, 18.591], [-0.837, 4.203, 18.896], [1.791, 3.293, 19.32], [-2.819, 2.358, 20.04], [0.242, 8.36, 20.108], [-3.833, 5.383, 20.711], [-1.153, 6.149, 20.829], [5.125, 5.463, 20.861], [1.526, 5.363, 21.014], [3.745, 3.255, 21.605], [0.506, 2.351, 21.671], [2.184, 8.404, 22.396], [-1.468, 4.199, 22.758], [3.659, 6.282, 23.161], [0.184, 6.876, 23.375], [0.137, 9.888, 23.478], [-3.461, 6.274, 23.827], [1.667, 4.132, 23.999], [-1.859, 8.33, 24.415], [-0.372, 2.28, 25.146], [-3.415, 3.36, 25.415]]}, "structure_relaxed_in_r2scan": {"lattice_angstrom": [[6.291, 5.098, 0.0], [-6.291, 5.098, 0.0], [4.165, 0.486, 43.045]], "species": ["Zr", "Ir", "Ir", "Zr", "Zr", "Ga", "Zr", "Ir", "Zr", "Zr", "Zr", "Zr", "Zr", "Ga", "N", "Ga", "Ga", "N", "N", "N", "N", "N", "N", "Al", "N", "Al", "Al", "Al", "Ga", "N", "N", "Ga", "N", "N", "Ga", "Ga", "N", "Al", "N", "Al", "Al", "Al", "N", "N", "N", "N", "N", "N", "Ga", "Ga", "Ga", "Ga", "Al", "N", "Al", "N", "Al", "N", "Al", "N", "Ga", "N", "Ga", "N", "Ga", "N", "Ga", "N", "Al", "N", "Al", "N", "Al", "N", "Al", "N", "Ga", "N", "Ga", "N", "Ga", "N", "Ga", "N", "Al", "N", "Al", "N", "Al", "N", "Al", "N", "Ga", "N", "Ga", "N", "Ga", "N", "Ga", "N", "Al", "N", "Al", "N", "Al", "N", "Al", "N", "Ga", "N", "Ga", "N", "Ga", "N", "Ga", "N", "Al", "N", "Al", "N", "Al", "N", "Al", "N", "Ga", "N", "Ga", "N", "Ga", "N", "Ga", "N", "Al", "Al", "Al", "Al", "N", "N", "N", "N", "N", "Ga", "N", "N", "N", "Ga", "Ga", "Ga", "Al", "Al", "Al", "N", "N", "Al", "N", "N", "N", "N", "N", "N", "Ga", "Zr", "Zr", "Zr", "Zr", "Ga", "Zr", "Zr", "Ir", "Zr", "Zr", "Zr", "Ir", "Ir", "Zr", "Zr", "Zr", "Ir", "Zr", "Zr", "Zr", "Zr", "Zr", "Zr", "Ir", "Zr", "Zr", "Zr", "Ir", "Ir", "Zr", "Zr", "Zr", "Ir", "Zr", "Zr", "Zr", "Zr", "Zr", "Zr", "Ir", "Zr", "Zr"], "cartesian_positions_angstrom": [[-5.078, 4.82, -17.311], [3.634, 5.082, -16.91], [-2.547, 5.713, -17.059], [-0.014, 4.67, -16.889], [2.338, 2.844, -16.212], [-0.364, 1.734, -16.298], [-2.637, 3.128, -15.878], [0.954, 7.969, -15.383], [4.795, 5.052, -14.445], [1.7, 5.548, -14.404], [-1.478, 5.883, -14.422], [-4.644, 5.371, -14.247], [-0.107, 2.945, -13.594], [3.08, 2.778, -13.303], [0.043, 5.148, -13.184], [-3.022, 2.649, -13.229], [-0.093, 7.979, -13.197], [0.002, 0.716, -13.096], [3.234, 5.7, -13.076], [-3.044, 5.797, -13.049], [3.119, 3.231, -11.372], [-0.024, 3.154, -11.366], [-3.156, 3.231, -11.367], [3.148, 5.111, -11.305], [-0.002, 8.365, -11.34], [-0.003, 0.092, -11.31], [-3.117, 5.126, -11.301], [0.008, 5.028, -11.308], [-1.592, 7.653, -10.471], [1.562, 5.691, -10.433], [-1.542, 5.691, -10.421], [1.561, 2.539, -10.468], [-4.701, 5.684, -10.412], [4.708, 5.686, -10.397], [1.569, 7.65, -10.459], [-1.583, 2.537, -10.446], [-1.579, 8.303, -8.638], [1.57, 5.107, -8.617], [1.568, 3.212, -8.637], [4.716, 5.1, -8.603], [-4.717, 5.103, -8.61], [-1.567, 5.11, -8.61], [1.57, 8.305, -8.633], [-1.58, 3.215, -8.627], [3.141, 5.68, -7.708], [0.0, 0.583, -7.708], [-3.144, 5.682, -7.71], [0.002, 5.682, -7.707], [-0.005, 7.643, -7.724], [-3.152, 7.644, -7.725], [-0.002, 2.548, -7.724], [3.142, 7.644, -7.718], [0.001, 5.105, -5.898], [-0.0, 3.211, -5.903], [-3.145, 5.106, -5.899], [-3.146, 3.212, -5.901], [3.144, 5.105, -5.898], [3.145, 3.21, -5.904], [0.0, 0.008, -5.898], [-0.001, 8.309, -5.905], [-1.573, 2.55, -4.994], [4.718, 5.681, -4.994], [1.573, 7.647, -4.994], [1.573, 5.681, -4.994], [1.573, 2.55, -4.994], [-4.718, 5.681, -4.994], [-1.573, 7.647, -4.994], [-1.573, 5.681, -4.994], [1.573, 5.109, -3.178], [1.573, 3.217, -3.178], [-1.573, 5.109, -3.178], [-1.573, 3.217, -3.178], [4.718, 5.109, -3.178], [-1.573, 8.314, -3.178], [-4.718, 5.109, -3.178], [1.573, 8.314, -3.178], [0.0, 2.55, -2.27], [0.0, 0.584, -2.27], [-3.145, 2.55, -2.27], [3.145, 5.681, -2.27], [3.145, 2.55, -2.27], [-3.145, 5.681, -2.27], [0.0, 7.647, -2.27], [0.0, 5.681, -2.27], [3.145, 5.109, -0.454], [3.145, 3.217, -0.454], [0.0, 5.109, -0.454], [0.0, 3.217, -0.454], [0.0, 0.012, -0.454], [0.0, 8.314, -0.454], [-3.145, 5.109, -0.454], [-3.145, 3.217, -0.454], [1.573, 2.55, 0.454], [-4.718, 5.681, 0.454], [-1.573, 2.55, 0.454], [4.718, 5.681, 0.454], [-1.573, 7.647, 0.454], [-1.573, 5.681, 0.454], [1.573, 7.647, 0.454], [1.573, 5.681, 0.454], [4.718, 5.109, 2.27], [-1.573, 8.314, 2.27], [1.573, 5.109, 2.27], [1.573, 3.217, 2.27], [-4.718, 5.109, 2.27], [1.573, 8.314, 2.27], [-1.573, 5.109, 2.27], [-1.573, 3.217, 2.27], [3.145, 2.55, 3.178], [-3.145, 5.681, 3.178], [0.0, 2.55, 3.178], [0.0, 0.584, 3.178], [0.0, 7.647, 3.178], [0.0, 5.681, 3.178], [-3.145, 2.55, 3.178], [3.145, 5.681, 3.178], [0.0, 0.012, 4.994], [0.0, 8.314, 4.994], [3.145, 5.109, 4.994], [3.145, 3.217, 4.994], [-3.145, 5.109, 4.994], [-3.145, 3.217, 4.994], [0.0, 5.109, 4.994], [0.0, 3.217, 4.994], [-1.58, 7.656, 5.906], [-1.572, 5.693, 5.893], [1.572, 2.553, 5.899], [-4.723, 5.689, 5.894], [1.574, 7.651, 5.894], [1.569, 5.689, 5.9], [-1.572, 2.548, 5.894], [4.713, 5.684, 5.909], [-1.587, 5.115, 7.695], [1.544, 5.115, 7.708], [-4.745, 5.12, 7.702], [4.693, 5.118, 7.731], [-1.58, 3.219, 7.705], [1.55, 3.227, 7.715], [1.567, 8.319, 7.715], [-1.607, 8.321, 7.737], [-3.164, 5.726, 8.563], [-0.015, 7.647, 8.595], [3.1, 5.689, 8.631], [-0.026, 5.689, 8.622], [-0.019, 0.597, 8.619], [3.15, 7.649, 8.613], [-0.013, 2.552, 8.631], [-3.194, 7.679, 8.656], [-3.156, 5.188, 10.344], [3.034, 5.13, 10.452], [-0.066, 5.115, 10.439], [-3.036, 3.31, 10.391], [0.012, 8.344, 10.39], [-0.032, 0.059, 10.451], [0.009, 3.218, 10.432], [2.98, 3.241, 10.524], [4.627, 5.688, 11.28], [-4.696, 5.664, 11.316], [1.465, 5.702, 11.419], [-1.638, 5.713, 11.34], [-1.527, 2.731, 11.518], [1.666, 7.828, 11.592], [-1.614, 7.776, 11.587], [1.396, 2.519, 11.88], [4.266, 5.838, 13.384], [0.039, 8.855, 13.488], [0.745, 5.361, 13.554], [-2.7, 5.055, 13.372], [-0.792, 3.172, 13.978], [-2.08, 8.046, 15.009], [1.906, 7.837, 15.054], [0.055, 0.196, 15.717], [2.721, 5.23, 15.562], [-3.623, 5.984, 15.835], [-1.045, 5.29, 16.069], [1.226, 3.189, 16.223], [-1.86, 2.26, 16.459], [-0.305, 8.31, 17.348], [-3.885, 4.164, 17.789], [1.308, 6.273, 17.912], [-2.344, 6.825, 18.347], [3.939, 4.787, 18.262], [0.372, 1.183, 18.618], [-0.671, 4.197, 18.906], [1.932, 3.264, 19.311], [-2.688, 2.364, 20.141], [0.349, 8.338, 20.155], [-3.746, 5.356, 20.736], [-1.048, 6.146, 20.885], [5.214, 5.423, 20.901], [1.643, 5.358, 21.044], [3.836, 3.224, 21.624], [0.588, 2.363, 21.613], [2.279, 8.399, 22.458], [-1.406, 4.203, 22.842], [3.734, 6.25, 23.204], [0.309, 6.854, 23.431], [0.226, 9.931, 23.474], [-3.364, 6.269, 23.874], [1.768, 4.105, 24.037], [-1.741, 8.326, 24.442], [-0.319, 2.246, 25.25], [-3.253, 3.367, 25.509]]}}, {"contact_face": "(101)", "contact_strains_percent": [3.2, -5.3], "area_angstrom2": 64.1, "formula": "Al36Ga39Ir12N78Zr40", "electron_barrier_eV": 1.16, "hole_barrier_eV": 3.02, "interface_energy_J_per_m2": -0.45, "rough_electron_barrier_at_the_opposite_face_eV": 1.78, "k_mesh": [4, 4, 1], "largest_force_eV_per_angstrom": 0.173, "relaxation_settled": true, "thickest_mixed_layer_angstrom": 1.9, "contact_atoms": 52, "contact_atoms_over_3.6_angstrom_from_the_semiconductors": 32, "structure_from_the_learned_potential": {"lattice_angstrom": [[6.291, 5.098, 0.0], [-6.291, 5.098, 0.0], [-0.386, -0.482, 43.031]], "species": ["Zr", "Zr", "Ir", "Ir", "Zr", "Zr", "Ir", "N", "Zr", "Zr", "Zr", "Zr", "Zr", "Ga", "Ga", "N", "Ga", "N", "N", "N", "N", "N", "Al", "N", "Al", "Al", "N", "Al", "Ga", "Ga", "N", "N", "Ga", "Ga", "N", "N", "N", "N", "Al", "N", "Al", "N", "Al", "Al", "N", "N", "N", "N", "Ga", "Ga", "Ga", "Ga", "Al", "N", "Al", "N", "Al", "N", "Al", "N", "Ga", "N", "Ga", "N", "Ga", "N", "Ga", "N", "Al", "N", "Al", "N", "Al", "N", "Al", "N", "Ga", "N", "Ga", "N", "Ga", "N", "Ga", "N", "Al", "N", "Al", "N", "Al", "N", "Al", "N", "Ga", "N", "Ga", "N", "Ga", "N", "Ga", "N", "Al", "N", "Al", "N", "Al", "N", "Al", "N", "Ga", "N", "Ga", "N", "Ga", "N", "Ga", "N", "Al", "N", "Al", "N", "Al", "N", "Al", "N", "Ga", "N", "Ga", "N", "Ga", "N", "Ga", "N", "Al", "Al", "Al", "Al", "N", "N", "N", "N", "Ga", "N", "N", "N", "N", "Ga", "Ga", "Ga", "N", "Al", "Al", "Al", "N", "Al", "N", "N", "Ga", "N", "N", "N", "N", "Ga", "Ga", "Zr", "N", "Zr", "Ga", "Zr", "Zr", "Zr", "Ir", "Zr", "Zr", "Ir", "Zr", "Ir", "Zr", "Zr", "Zr", "Ir", "Zr", "Zr", "Zr", "Zr", "Zr", "Zr", "Ir", "Zr", "Zr", "Zr", "Ir", "Ir", "Zr", "Zr", "Zr", "Ir", "Zr", "Zr", "Zr", "Zr", "Zr", "Zr", "Ir", "Zr", "Zr"], "cartesian_positions_angstrom": [[2.524, 5.648, -17.232], [-2.914, 5.66, -17.119], [-0.125, 5.069, -16.988], [-0.095, 0.55, -16.864], [1.408, 2.86, -16.211], [-1.375, 8.159, -16.113], [-3.5, 2.834, -15.562], [-3.112, 6.824, -15.372], [4.679, 5.844, -14.488], [-4.732, 5.301, -14.445], [1.552, 5.643, -14.4], [-1.58, 5.263, -14.384], [3.159, 2.917, -13.426], [-0.152, 7.836, -13.388], [0.136, 2.74, -13.313], [3.154, 5.166, -13.169], [-3.056, 2.985, -13.191], [-0.024, 0.661, -13.142], [-0.015, 5.747, -13.091], [-3.168, 5.707, -13.031], [-0.021, 8.328, -11.46], [0.028, 3.226, -11.396], [-0.012, 10.224, -11.358], [3.143, 3.154, -11.304], [0.005, 5.117, -11.312], [3.146, 5.05, -11.286], [-3.144, 3.244, -11.33], [-3.151, 5.159, -11.254], [1.546, 7.645, -10.486], [-1.55, 2.543, -10.463], [4.712, 5.684, -10.446], [1.58, 5.688, -10.44], [-1.546, 7.629, -10.442], [1.555, 2.526, -10.421], [-4.752, 5.673, -10.409], [-1.552, 5.679, -10.401], [1.564, 8.298, -8.663], [-1.568, 3.202, -8.649], [4.722, 5.105, -8.612], [-1.561, 8.308, -8.642], [1.573, 5.107, -8.606], [1.565, 3.213, -8.627], [-4.731, 5.094, -8.598], [-1.566, 5.096, -8.592], [3.148, 5.678, -7.723], [-3.149, 5.674, -7.718], [0.004, 5.678, -7.709], [-0.005, 0.581, -7.709], [3.142, 7.641, -7.732], [-3.142, 7.642, -7.722], [0.003, 7.641, -7.714], [-0.002, 2.544, -7.708], [0.002, 5.106, -5.888], [-0.002, 3.212, -5.904], [-3.146, 5.105, -5.893], [-3.147, 3.209, -5.918], [3.147, 5.106, -5.895], [3.146, 3.211, -5.912], [-0.001, 0.007, -5.889], [0.001, 8.309, -5.908], [-1.573, 2.55, -4.994], [4.718, 5.681, -4.994], [1.573, 7.647, -4.994], [1.573, 5.681, -4.994], [1.573, 2.55, -4.994], [-4.718, 5.681, -4.994], [-1.573, 7.647, -4.994], [-1.573, 5.681, -4.994], [1.573, 5.109, -3.178], [1.573, 3.217, -3.178], [-1.573, 5.109, -3.178], [-1.573, 3.217, -3.178], [4.718, 5.109, -3.178], [-1.573, 8.314, -3.178], [-4.718, 5.109, -3.178], [1.573, 8.314, -3.178], [0.0, 2.55, -2.27], [0.0, 0.584, -2.27], [-3.145, 2.55, -2.27], [3.145, 5.681, -2.27], [3.145, 2.55, -2.27], [-3.145, 5.681, -2.27], [0.0, 7.647, -2.27], [0.0, 5.681, -2.27], [3.145, 5.109, -0.454], [3.145, 3.217, -0.454], [0.0, 5.109, -0.454], [0.0, 3.217, -0.454], [0.0, 0.012, -0.454], [0.0, 8.314, -0.454], [-3.145, 5.109, -0.454], [-3.145, 3.217, -0.454], [1.573, 2.55, 0.454], [-4.718, 5.681, 0.454], [-1.573, 2.55, 0.454], [4.718, 5.681, 0.454], [-1.573, 7.647, 0.454], [-1.573, 5.681, 0.454], [1.573, 7.647, 0.454], [1.573, 5.681, 0.454], [4.718, 5.109, 2.27], [-1.573, 8.314, 2.27], [1.573, 5.109, 2.27], [1.573, 3.217, 2.27], [-4.718, 5.109, 2.27], [1.573, 8.314, 2.27], [-1.573, 5.109, 2.27], [-1.573, 3.217, 2.27], [3.145, 2.55, 3.178], [-3.145, 5.681, 3.178], [0.0, 2.55, 3.178], [0.0, 0.584, 3.178], [0.0, 7.647, 3.178], [0.0, 5.681, 3.178], [-3.145, 2.55, 3.178], [3.145, 5.681, 3.178], [0.0, 0.012, 4.994], [0.0, 8.314, 4.994], [3.145, 5.109, 4.994], [3.145, 3.217, 4.994], [-3.145, 5.109, 4.994], [-3.145, 3.217, 4.994], [0.0, 5.109, 4.994], [0.0, 3.217, 4.994], [-1.563, 7.646, 5.878], [-1.573, 5.682, 5.908], [1.564, 2.547, 5.875], [-4.72, 5.678, 5.919], [1.576, 7.657, 5.908], [1.569, 5.694, 5.901], [-1.577, 2.555, 5.901], [4.723, 5.69, 5.905], [1.568, 5.12, 7.685], [-1.568, 5.097, 7.696], [4.732, 5.112, 7.693], [-4.724, 5.096, 7.719], [1.544, 3.22, 7.699], [-1.552, 8.314, 7.706], [-1.575, 3.211, 7.754], [1.578, 8.309, 7.777], [-3.159, 7.619, 8.504], [3.146, 5.727, 8.575], [-3.138, 5.661, 8.621], [-0.004, 5.7, 8.621], [-0.0, 0.56, 8.662], [-0.001, 2.52, 8.631], [-0.003, 7.668, 8.658], [3.157, 7.684, 8.7], [3.187, 3.218, 10.254], [3.203, 5.093, 10.29], [-0.035, 5.055, 10.356], [-3.142, 5.136, 10.422], [-0.038, 3.191, 10.452], [0.015, 10.234, 10.488], [0.004, 8.298, 10.585], [-3.148, 3.227, 10.651], [-1.681, 7.597, 11.284], [-4.675, 5.807, 11.348], [1.6, 5.426, 11.355], [4.665, 5.635, 11.362], [-1.536, 5.644, 11.417], [1.548, 7.531, 11.559], [-1.463, 2.516, 11.638], [1.676, 3.0, 11.693], [3.738, 3.264, 12.91], [-3.12, 4.234, 13.223], [1.116, 0.961, 13.29], [3.29, 5.571, 13.213], [-0.144, 5.602, 13.322], [-0.555, 8.99, 13.55], [1.526, 7.431, 14.228], [-0.476, 2.72, 14.74], [-3.181, 7.562, 14.778], [-1.773, 5.068, 15.434], [-5.102, 5.171, 15.784], [4.6, 4.668, 15.804], [1.799, 5.111, 15.925], [-0.39, 7.344, 16.449], [-3.318, 2.982, 16.502], [1.286, 2.265, 17.217], [-1.273, 1.321, 17.748], [-0.38, 4.299, 17.87], [-2.992, 5.792, 18.281], [3.338, 3.739, 18.263], [0.64, 9.35, 18.668], [1.663, 6.321, 18.938], [-0.958, 7.284, 19.316], [-2.612, 3.074, 20.018], [0.644, 2.242, 20.138], [4.734, 5.168, 20.749], [-4.261, 5.101, 20.875], [2.032, 4.45, 20.886], [-0.661, 5.176, 21.004], [-2.868, 7.335, 21.626], [0.392, 8.172, 21.714], [-1.295, 2.178, 22.411], [2.377, 6.343, 22.825], [-2.846, 4.234, 23.064], [0.744, 0.684, 23.49], [0.687, 3.72, 23.502], [4.4, 4.318, 23.886], [-0.869, 6.377, 24.035], [2.787, 2.254, 24.392], [1.047, 8.174, 25.289], [-1.905, 2.257, 25.506]]}, "structure_relaxed_in_r2scan": {"lattice_angstrom": [[6.291, 5.098, 0.0], [-6.291, 5.098, 0.0], [-0.296, -0.442, 42.998]], "species": ["Zr", "Zr", "Ir", "Ir", "Zr", "Zr", "Ir", "N", "Zr", "Zr", "Zr", "Zr", "Zr", "Ga", "Ga", "N", "Ga", "N", "N", "N", "N", "N", "Al", "N", "Al", "Al", "N", "Al", "Ga", "Ga", "N", "N", "Ga", "Ga", "N", "N", "N", "N", "Al", "N", "Al", "N", "Al", "Al", "N", "N", "N", "N", "Ga", "Ga", "Ga", "Ga", "Al", "N", "Al", "N", "Al", "N", "Al", "N", "Ga", "N", "Ga", "N", "Ga", "N", "Ga", "N", "Al", "N", "Al", "N", "Al", "N", "Al", "N", "Ga", "N", "Ga", "N", "Ga", "N", "Ga", "N", "Al", "N", "Al", "N", "Al", "N", "Al", "N", "Ga", "N", "Ga", "N", "Ga", "N", "Ga", "N", "Al", "N", "Al", "N", "Al", "N", "Al", "N", "Ga", "N", "Ga", "N", "Ga", "N", "Ga", "N", "Al", "N", "Al", "N", "Al", "N", "Al", "N", "Ga", "N", "Ga", "N", "Ga", "N", "Ga", "N", "Al", "Al", "Al", "Al", "N", "N", "N", "N", "Ga", "N", "N", "N", "N", "Ga", "Ga", "Ga", "N", "Al", "Al", "Al", "N", "Al", "N", "N", "Ga", "N", "N", "N", "N", "Ga", "Ga", "Zr", "N", "Zr", "Ga", "Zr", "Zr", "Zr", "Ir", "Zr", "Zr", "Ir", "Zr", "Ir", "Zr", "Zr", "Zr", "Ir", "Zr", "Zr", "Zr", "Zr", "Zr", "Zr", "Ir", "Zr", "Zr", "Zr", "Ir", "Ir", "Zr", "Zr", "Zr", "Ir", "Zr", "Zr", "Zr", "Zr", "Zr", "Zr", "Ir", "Zr", "Zr"], "cartesian_positions_angstrom": [[2.42, 5.612, -17.249], [-3.106, 5.63, -17.122], [-0.246, 5.071, -16.927], [-0.152, 0.608, -16.849], [1.295, 2.87, -16.204], [-1.504, 8.121, -16.089], [-3.645, 2.907, -15.528], [-3.229, 6.814, -15.364], [4.666, 5.757, -14.466], [-4.728, 5.311, -14.399], [1.536, 5.699, -14.369], [-1.623, 5.305, -14.406], [3.102, 2.927, -13.438], [-0.203, 7.859, -13.399], [0.029, 2.776, -13.302], [3.122, 5.134, -13.154], [-2.877, 2.977, -13.241], [-0.039, 0.674, -13.116], [-0.038, 5.789, -13.08], [-3.164, 5.786, -13.01], [-0.014, 8.34, -11.453], [0.03, 3.239, -11.362], [-0.015, 10.232, -11.347], [3.151, 3.172, -11.28], [0.006, 5.129, -11.318], [3.145, 5.052, -11.28], [-3.123, 3.252, -11.357], [-3.143, 5.164, -11.27], [1.562, 7.662, -10.522], [-1.549, 2.56, -10.461], [4.712, 5.699, -10.427], [1.581, 5.704, -10.43], [-1.543, 7.637, -10.454], [1.566, 2.533, -10.43], [-4.745, 5.68, -10.4], [-1.549, 5.689, -10.389], [1.571, 8.302, -8.664], [-1.565, 3.21, -8.629], [4.723, 5.111, -8.617], [-1.555, 8.315, -8.628], [1.574, 5.115, -8.617], [1.57, 3.219, -8.613], [-4.726, 5.099, -8.608], [-1.564, 5.104, -8.599], [3.148, 5.683, -7.712], [-3.146, 5.681, -7.709], [0.007, 5.685, -7.701], [-0.001, 0.586, -7.702], [3.143, 7.645, -7.738], [-3.138, 7.648, -7.728], [0.01, 7.646, -7.724], [0.003, 2.548, -7.712], [0.002, 5.107, -5.896], [-0.001, 3.213, -5.894], [-3.146, 5.105, -5.901], [-3.147, 3.209, -5.91], [3.146, 5.107, -5.902], [3.147, 3.211, -5.902], [-0.001, 0.008, -5.898], [0.003, 8.309, -5.901], [-1.573, 2.55, -4.994], [4.718, 5.681, -4.994], [1.573, 7.647, -4.994], [1.573, 5.681, -4.994], [1.573, 2.55, -4.994], [-4.718, 5.681, -4.994], [-1.573, 7.647, -4.994], [-1.573, 5.681, -4.994], [1.573, 5.109, -3.178], [1.573, 3.217, -3.178], [-1.573, 5.109, -3.178], [-1.573, 3.217, -3.178], [4.718, 5.109, -3.178], [-1.573, 8.314, -3.178], [-4.718, 5.109, -3.178], [1.573, 8.314, -3.178], [0.0, 2.55, -2.27], [0.0, 0.584, -2.27], [-3.145, 2.55, -2.27], [3.145, 5.681, -2.27], [3.145, 2.55, -2.27], [-3.145, 5.681, -2.27], [0.0, 7.647, -2.27], [0.0, 5.681, -2.27], [3.145, 5.109, -0.454], [3.145, 3.217, -0.454], [0.0, 5.109, -0.454], [0.0, 3.217, -0.454], [0.0, 0.012, -0.454], [0.0, 8.314, -0.454], [-3.145, 5.109, -0.454], [-3.145, 3.217, -0.454], [1.573, 2.55, 0.454], [-4.718, 5.681, 0.454], [-1.573, 2.55, 0.454], [4.718, 5.681, 0.454], [-1.573, 7.647, 0.454], [-1.573, 5.681, 0.454], [1.573, 7.647, 0.454], [1.573, 5.681, 0.454], [4.718, 5.109, 2.27], [-1.573, 8.314, 2.27], [1.573, 5.109, 2.27], [1.573, 3.217, 2.27], [-4.718, 5.109, 2.27], [1.573, 8.314, 2.27], [-1.573, 5.109, 2.27], [-1.573, 3.217, 2.27], [3.145, 2.55, 3.178], [-3.145, 5.681, 3.178], [0.0, 2.55, 3.178], [0.0, 0.584, 3.178], [0.0, 7.647, 3.178], [0.0, 5.681, 3.178], [-3.145, 2.55, 3.178], [3.145, 5.681, 3.178], [0.0, 0.012, 4.994], [0.0, 8.314, 4.994], [3.145, 5.109, 4.994], [3.145, 3.217, 4.994], [-3.145, 5.109, 4.994], [-3.145, 3.217, 4.994], [0.0, 5.109, 4.994], [0.0, 3.217, 4.994], [-1.563, 7.648, 5.889], [-1.572, 5.684, 5.896], [1.564, 2.548, 5.888], [-4.719, 5.68, 5.91], [1.578, 7.657, 5.923], [1.571, 5.695, 5.893], [-1.577, 2.555, 5.916], [4.723, 5.691, 5.897], [1.574, 5.125, 7.698], [-1.564, 5.101, 7.7], [4.736, 5.118, 7.705], [-4.722, 5.1, 7.727], [1.548, 3.225, 7.69], [-1.549, 8.319, 7.695], [-1.57, 3.213, 7.744], [1.59, 8.31, 7.766], [-3.158, 7.627, 8.521], [3.154, 5.734, 8.573], [-3.133, 5.671, 8.604], [-0.001, 5.707, 8.604], [0.006, 0.57, 8.655], [0.005, 2.531, 8.657], [0.003, 7.675, 8.665], [3.169, 7.692, 8.73], [3.19, 3.228, 10.247], [3.222, 5.098, 10.31], [-0.035, 5.068, 10.362], [-3.141, 5.155, 10.424], [-0.034, 3.206, 10.441], [0.029, 10.245, 10.51], [0.016, 8.302, 10.537], [-3.133, 3.239, 10.628], [-1.681, 7.626, 11.275], [-4.654, 5.795, 11.357], [1.601, 5.428, 11.331], [4.68, 5.635, 11.383], [-1.536, 5.678, 11.403], [1.555, 7.567, 11.542], [-1.41, 2.526, 11.688], [1.676, 3.077, 11.742], [3.697, 3.288, 12.898], [-3.149, 4.328, 13.202], [1.055, 1.039, 13.26], [3.233, 5.607, 13.239], [-0.194, 5.626, 13.316], [-0.64, 9.073, 13.541], [1.486, 7.508, 14.095], [-0.593, 2.723, 14.705], [-3.159, 7.532, 14.794], [-1.759, 5.059, 15.444], [-5.133, 5.189, 15.736], [4.558, 4.706, 15.78], [1.76, 5.054, 15.893], [-0.368, 7.323, 16.404], [-3.407, 2.919, 16.399], [1.304, 2.242, 17.175], [-1.327, 1.313, 17.749], [-0.478, 4.246, 17.805], [-3.014, 5.726, 18.262], [3.28, 3.727, 18.259], [0.586, 9.342, 18.586], [1.565, 6.268, 18.884], [-1.026, 7.268, 19.258], [-2.663, 3.028, 20.028], [0.579, 2.233, 20.111], [4.673, 5.157, 20.712], [-4.322, 5.099, 20.824], [1.982, 4.411, 20.864], [-0.723, 5.16, 21.013], [-2.905, 7.301, 21.571], [0.346, 8.123, 21.596], [-1.307, 2.154, 22.411], [2.373, 6.308, 22.866], [-2.888, 4.19, 23.039], [0.686, 0.629, 23.425], [0.655, 3.714, 23.445], [4.392, 4.251, 23.886], [-0.917, 6.348, 23.965], [2.699, 2.226, 24.354], [0.993, 8.137, 25.3], [-1.976, 2.285, 25.545]]}}, {"contact_face": "(100)", "contact_strains_percent": [5.9, -1.8], "area_angstrom2": 64.1, "formula": "Al36Ga39Ir9N77Zr31", "electron_barrier_eV": 1.39, "hole_barrier_eV": 2.79, "interface_energy_J_per_m2": -0.24, "rough_electron_barrier_at_the_opposite_face_eV": 1.52, "k_mesh": [4, 4, 1], "largest_force_eV_per_angstrom": 0.065, "relaxation_settled": true, "thickest_mixed_layer_angstrom": 2.4, "contact_atoms": 40, "contact_atoms_over_3.6_angstrom_from_the_semiconductors": 20, "structure_from_the_learned_potential": {"lattice_angstrom": [[3.145, 5.098, 0.0], [-9.436, 5.098, 0.0], [0.26, -0.318, 39.553]], "species": ["Zr", "Zr", "Zr", "Zr", "Ir", "Zr", "Ga", "Ir", "Zr", "Zr", "Zr", "Zr", "N", "Zr", "Ga", "Ga", "Ga", "N", "N", "N", "N", "N", "N", "N", "N", "Al", "Al", "Al", "Al", "Ga", "Ga", "Ga", "Ga", "N", "N", "N", "N", "N", "N", "N", "N", "Al", "Al", "Al", "Al", "N", "N", "N", "N", "Ga", "Ga", "Ga", "Ga", "Al", "N", "Al", "N", "Al", "N", "Al", "N", "Ga", "N", "Ga", "N", "Ga", "N", "Ga", "N", "Al", "N", "Al", "N", "Al", "N", "Al", "N", "Ga", "N", "Ga", "N", "Ga", "N", "Ga", "N", "Al", "N", "Al", "N", "Al", "N", "Al", "N", "Ga", "N", "Ga", "N", "Ga", "N", "Ga", "N", "Al", "N", "Al", "N", "Al", "N", "Al", "N", "Ga", "N", "Ga", "N", "Ga", "N", "Ga", "N", "Al", "N", "Al", "N", "Al", "N", "Al", "N", "Ga", "N", "Ga", "N", "Ga", "N", "Ga", "N", "Al", "Al", "Al", "Al", "N", "N", "N", "N", "N", "N", "Ga", "Ga", "Ga", "Ga", "N", "N", "Al", "Al", "N", "N", "Al", "Al", "N", "N", "N", "N", "N", "N", "Zr", "Ga", "Ga", "Zr", "Ga", "Zr", "Zr", "Zr", "Ir", "Zr", "Zr", "Ir", "Ir", "Zr", "Zr", "Zr", "Zr", "Zr", "Zr", "Zr", "Ir", "Ir", "Zr", "Zr", "Zr", "Zr", "Zr", "Ir", "Ir", "Zr", "Zr"], "cartesian_positions_angstrom": [[-1.123, 4.772, -17.427], [-0.238, 0.578, -17.224], [-6.06, 5.119, -17.066], [1.525, 2.958, -16.45], [-3.231, 6.405, -16.554], [-3.755, 3.009, -16.17], [-4.912, 8.405, -15.89], [-1.184, 2.755, -15.525], [-7.852, 5.844, -14.324], [-1.644, 5.313, -14.388], [-4.684, 5.672, -14.391], [1.565, 5.222, -14.288], [1.699, 2.961, -14.135], [-3.085, 8.126, -13.536], [-3.235, 2.632, -13.393], [-5.982, 8.097, -13.251], [-0.121, 2.714, -13.237], [-6.286, 5.296, -13.115], [-0.027, 5.636, -13.086], [-0.014, 0.567, -13.025], [-3.117, 5.909, -13.07], [-3.141, 3.224, -11.486], [-0.012, 3.204, -11.391], [-6.278, 8.326, -11.35], [-3.145, 8.294, -11.368], [-3.144, 5.141, -11.342], [-0.009, 5.099, -11.284], [-6.292, 5.07, -11.251], [-6.294, 10.214, -11.227], [-1.558, 7.636, -10.484], [-1.603, 2.55, -10.475], [-7.86, 7.638, -10.465], [-4.705, 7.626, -10.441], [-4.714, 5.674, -10.424], [1.553, 5.686, -10.404], [-1.576, 5.676, -10.423], [-7.856, 5.688, -10.401], [-4.708, 3.202, -8.665], [-1.581, 3.208, -8.661], [1.57, 3.209, -8.654], [-4.718, 8.304, -8.637], [-4.71, 5.096, -8.601], [-1.577, 5.103, -8.602], [1.565, 5.102, -8.587], [-7.86, 5.1, -8.582], [-3.145, 5.678, -7.713], [-6.284, 5.676, -7.711], [-0.003, 0.582, -7.71], [-0.006, 5.677, -7.708], [-0.005, 2.546, -7.727], [-3.138, 7.642, -7.724], [-3.146, 2.543, -7.72], [-6.293, 7.642, -7.718], [-3.145, 5.106, -5.891], [-3.146, 3.212, -5.913], [-0.001, 5.105, -5.889], [-0.002, 3.21, -5.916], [-6.288, 5.105, -5.888], [-3.144, 8.308, -5.914], [-0.0, 0.009, -5.888], [-6.292, 8.31, -5.91], [-4.718, 2.55, -4.994], [-1.573, 5.681, -4.994], [-1.573, 2.55, -4.994], [1.573, 5.681, -4.994], [-4.718, 7.647, -4.994], [-4.718, 5.681, -4.994], [1.573, 2.55, -4.994], [-7.864, 5.681, -4.994], [-1.573, 5.109, -3.178], [-1.573, 3.217, -3.178], [1.573, 5.109, -3.178], [1.573, 3.217, -3.178], [-4.718, 5.109, -3.178], [-4.718, 3.217, -3.178], [-7.864, 5.109, -3.178], [-4.718, 8.314, -3.178], [-3.145, 2.55, -2.27], [0.0, 5.681, -2.27], [0.0, 2.55, -2.27], [0.0, 0.584, -2.27], [-3.145, 7.647, -2.27], [-3.145, 5.681, -2.27], [-6.291, 7.647, -2.27], [-6.291, 5.681, -2.27], [0.0, 5.109, -0.454], [0.0, 3.217, -0.454], [0.0, 0.012, -0.454], [-6.291, 8.314, -0.454], [-3.145, 5.109, -0.454], [-3.145, 3.217, -0.454], [-6.291, 5.109, -0.454], [-3.145, 8.314, -0.454], [-1.573, 2.55, 0.454], [1.573, 5.681, 0.454], [1.573, 2.55, 0.454], [-7.864, 5.681, 0.454], [-4.718, 2.55, 0.454], [-1.573, 5.681, 0.454], [-4.718, 7.647, 0.454], [-4.718, 5.681, 0.454], [1.573, 5.109, 2.27], [1.573, 3.217, 2.27], [-7.864, 5.109, 2.27], [-4.718, 8.314, 2.27], [-1.573, 5.109, 2.27], [-1.573, 3.217, 2.27], [-4.718, 5.109, 2.27], [-4.718, 3.217, 2.27], [0.0, 2.55, 3.178], [0.0, 0.584, 3.178], [-6.291, 7.647, 3.178], [-6.291, 5.681, 3.178], [-3.145, 2.55, 3.178], [0.0, 5.681, 3.178], [-3.145, 7.647, 3.178], [-3.145, 5.681, 3.178], [0.0, 0.012, 4.994], [-6.291, 8.314, 4.994], [-6.291, 5.109, 4.994], [-3.145, 8.314, 4.994], [0.0, 5.109, 4.994], [0.0, 3.217, 4.994], [-3.145, 5.109, 4.994], [-3.145, 3.217, 4.994], [1.574, 2.553, 5.89], [-7.87, 5.687, 5.906], [-4.721, 7.647, 5.886], [-4.72, 5.683, 5.902], [-1.572, 2.548, 5.886], [1.571, 5.682, 5.919], [-4.716, 2.556, 5.899], [-1.566, 5.69, 5.905], [-1.552, 5.109, 7.694], [-4.725, 5.112, 7.696], [-7.879, 5.108, 7.7], [1.573, 5.104, 7.72], [-1.564, 3.215, 7.718], [-4.732, 8.313, 7.718], [1.574, 3.215, 7.725], [-4.709, 3.217, 7.757], [-3.132, 5.694, 8.569], [-6.31, 5.692, 8.6], [-3.168, 7.654, 8.604], [0.006, 2.542, 8.605], [-3.117, 2.542, 8.622], [-6.293, 7.653, 8.629], [-0.008, 0.58, 8.654], [0.007, 5.682, 8.664], [-3.098, 5.144, 10.334], [-6.351, 5.139, 10.38], [0.002, 3.21, 10.424], [-3.254, 8.334, 10.448], [-6.295, 10.21, 10.457], [-0.017, 5.121, 10.475], [-3.004, 3.237, 10.49], [-6.288, 8.312, 10.476], [-4.703, 5.595, 11.174], [-1.604, 5.772, 11.327], [-7.88, 5.725, 11.374], [1.564, 5.556, 11.462], [-4.729, 2.789, 11.541], [-1.472, 2.517, 11.531], [-4.77, 7.582, 11.594], [1.545, 2.737, 11.725], [-4.931, 5.086, 13.148], [-2.114, 5.094, 13.32], [-7.739, 4.953, 13.394], [1.41, 5.558, 13.75], [-0.408, 3.214, 13.782], [-5.488, 7.307, 14.6], [-5.01, 2.966, 14.747], [-6.234, 9.562, 15.592], [-0.768, 5.844, 15.563], [0.945, 1.982, 15.669], [-1.922, 3.131, 15.888], [-6.797, 4.458, 16.549], [-3.661, 5.691, 16.451], [1.126, 5.058, 17.189], [-4.107, 2.645, 17.775], [-6.272, 7.487, 17.762], [-0.448, 2.55, 18.031], [-3.626, 7.566, 18.504], [-1.683, 4.761, 18.782], [-8.737, 5.333, 18.796], [-5.232, 5.022, 19.331], [-2.061, 1.729, 20.215], [1.319, 3.535, 20.003], [-3.346, 4.058, 20.931], [-7.217, 6.216, 20.799], [-2.112, 7.042, 20.72], [-5.038, 7.973, 20.83]]}, "structure_relaxed_in_r2scan": {"lattice_angstrom": [[3.145, 5.098, 0.0], [-9.436, 5.098, 0.0], [0.392, -0.382, 39.541]], "species": ["Zr", "Zr", "Zr", "Zr", "Ir", "Zr", "Ga", "Ir", "Zr", "Zr", "Zr", "Zr", "N", "Zr", "Ga", "Ga", "Ga", "N", "N", "N", "N", "N", "N", "N", "N", "Al", "Al", "Al", "Al", "Ga", "Ga", "Ga", "Ga", "N", "N", "N", "N", "N", "N", "N", "N", "Al", "Al", "Al", "Al", "N", "N", "N", "N", "Ga", "Ga", "Ga", "Ga", "Al", "N", "Al", "N", "Al", "N", "Al", "N", "Ga", "N", "Ga", "N", "Ga", "N", "Ga", "N", "Al", "N", "Al", "N", "Al", "N", "Al", "N", "Ga", "N", "Ga", "N", "Ga", "N", "Ga", "N", "Al", "N", "Al", "N", "Al", "N", "Al", "N", "Ga", "N", "Ga", "N", "Ga", "N", "Ga", "N", "Al", "N", "Al", "N", "Al", "N", "Al", "N", "Ga", "N", "Ga", "N", "Ga", "N", "Ga", "N", "Al", "N", "Al", "N", "Al", "N", "Al", "N", "Ga", "N", "Ga", "N", "Ga", "N", "Ga", "N", "Al", "Al", "Al", "Al", "N", "N", "N", "N", "N", "N", "Ga", "Ga", "Ga", "Ga", "N", "N", "Al", "Al", "N", "N", "Al", "Al", "N", "N", "N", "N", "N", "N", "Zr", "Ga", "Ga", "Zr", "Ga", "Zr", "Zr", "Zr", "Ir", "Zr", "Zr", "Ir", "Ir", "Zr", "Zr", "Zr", "Zr", "Zr", "Zr", "Zr", "Ir", "Ir", "Zr", "Zr", "Zr", "Zr", "Zr", "Ir", "Ir", "Zr", "Zr"], "cartesian_positions_angstrom": [[-1.182, 4.836, -17.44], [-0.429, 0.654, -17.223], [-6.122, 5.307, -17.104], [1.408, 3.001, -16.406], [-3.117, 6.489, -16.496], [-3.816, 3.046, -16.198], [-4.89, 8.432, -16.024], [-1.268, 2.748, -15.486], [-7.837, 5.835, -14.308], [-1.602, 5.385, -14.364], [-4.67, 5.712, -14.388], [1.592, 5.224, -14.226], [1.695, 2.978, -14.101], [-3.112, 8.167, -13.615], [-3.235, 2.675, -13.41], [-5.946, 8.067, -13.261], [-0.136, 2.73, -13.236], [-6.263, 5.311, -13.113], [-0.01, 5.674, -13.052], [0.001, 0.611, -12.992], [-3.099, 5.824, -13.078], [-3.138, 3.226, -11.47], [-0.012, 3.223, -11.372], [-6.271, 8.334, -11.338], [-3.147, 8.294, -11.387], [-3.141, 5.132, -11.338], [-0.006, 5.114, -11.272], [-6.283, 5.066, -11.263], [-6.285, 10.215, -11.222], [-1.565, 7.643, -10.51], [-1.601, 2.559, -10.477], [-7.854, 7.649, -10.478], [-4.694, 7.632, -10.458], [-4.71, 5.677, -10.415], [1.562, 5.696, -10.385], [-1.576, 5.685, -10.407], [-7.844, 5.697, -10.392], [-4.708, 3.204, -8.661], [-1.579, 3.213, -8.647], [1.572, 3.211, -8.643], [-4.712, 8.307, -8.63], [-4.71, 5.1, -8.61], [-1.577, 5.109, -8.606], [1.568, 5.106, -8.589], [-7.854, 5.104, -8.59], [-3.145, 5.682, -7.705], [-6.281, 5.68, -7.704], [0.002, 0.584, -7.704], [-0.005, 5.68, -7.7], [-0.002, 2.548, -7.731], [-3.135, 7.645, -7.73], [-3.147, 2.546, -7.727], [-6.288, 7.644, -7.726], [-3.146, 5.106, -5.896], [-3.146, 3.211, -5.907], [-0.002, 5.105, -5.893], [-0.001, 3.209, -5.909], [-6.288, 5.105, -5.894], [-3.142, 8.307, -5.908], [0.0, 0.008, -5.893], [-6.292, 8.308, -5.905], [-4.718, 2.55, -4.994], [-1.573, 5.681, -4.994], [-1.573, 2.55, -4.994], [1.573, 5.681, -4.994], [-4.718, 7.647, -4.994], [-4.718, 5.681, -4.994], [1.573, 2.55, -4.994], [-7.864, 5.681, -4.994], [-1.573, 5.109, -3.178], [-1.573, 3.217, -3.178], [1.573, 5.109, -3.178], [1.573, 3.217, -3.178], [-4.718, 5.109, -3.178], [-4.718, 3.217, -3.178], [-7.864, 5.109, -3.178], [-4.718, 8.314, -3.178], [-3.145, 2.55, -2.27], [0.0, 5.681, -2.27], [0.0, 2.55, -2.27], [0.0, 0.584, -2.27], [-3.145, 7.647, -2.27], [-3.145, 5.681, -2.27], [-6.291, 7.647, -2.27], [-6.291, 5.681, -2.27], [0.0, 5.109, -0.454], [0.0, 3.217, -0.454], [0.0, 0.012, -0.454], [-6.291, 8.314, -0.454], [-3.145, 5.109, -0.454], [-3.145, 3.217, -0.454], [-6.291, 5.109, -0.454], [-3.145, 8.314, -0.454], [-1.573, 2.55, 0.454], [1.573, 5.681, 0.454], [1.573, 2.55, 0.454], [-7.864, 5.681, 0.454], [-4.718, 2.55, 0.454], [-1.573, 5.681, 0.454], [-4.718, 7.647, 0.454], [-4.718, 5.681, 0.454], [1.573, 5.109, 2.27], [1.573, 3.217, 2.27], [-7.864, 5.109, 2.27], [-4.718, 8.314, 2.27], [-1.573, 5.109, 2.27], [-1.573, 3.217, 2.27], [-4.718, 5.109, 2.27], [-4.718, 3.217, 2.27], [0.0, 2.55, 3.178], [0.0, 0.584, 3.178], [-6.291, 7.647, 3.178], [-6.291, 5.681, 3.178], [-3.145, 2.55, 3.178], [0.0, 5.681, 3.178], [-3.145, 7.647, 3.178], [-3.145, 5.681, 3.178], [0.0, 0.012, 4.994], [-6.291, 8.314, 4.994], [-6.291, 5.109, 4.994], [-3.145, 8.314, 4.994], [0.0, 5.109, 4.994], [0.0, 3.217, 4.994], [-3.145, 5.109, 4.994], [-3.145, 3.217, 4.994], [1.574, 2.553, 5.902], [-7.87, 5.688, 5.893], [-4.722, 7.646, 5.896], [-4.72, 5.682, 5.892], [-1.572, 2.547, 5.898], [1.571, 5.682, 5.908], [-4.716, 2.556, 5.912], [-1.566, 5.69, 5.895], [-1.554, 5.107, 7.699], [-4.726, 5.111, 7.703], [-7.884, 5.109, 7.7], [1.568, 5.102, 7.726], [-1.567, 3.211, 7.715], [-4.733, 8.313, 7.708], [1.572, 3.213, 7.722], [-4.712, 3.214, 7.752], [-3.132, 5.696, 8.556], [-6.314, 5.696, 8.576], [-3.173, 7.652, 8.623], [0.005, 2.54, 8.626], [-3.12, 2.538, 8.645], [-6.294, 7.655, 8.646], [-0.011, 0.581, 8.635], [0.005, 5.678, 8.649], [-3.1, 5.141, 10.338], [-6.361, 5.15, 10.374], [-0.011, 3.194, 10.429], [-3.281, 8.34, 10.438], [-6.289, 10.218, 10.457], [-0.033, 5.107, 10.483], [-3.012, 3.23, 10.478], [-6.279, 8.319, 10.463], [-4.711, 5.597, 11.137], [-1.604, 5.805, 11.29], [-7.882, 5.768, 11.334], [1.56, 5.531, 11.449], [-4.758, 2.83, 11.551], [-1.492, 2.5, 11.532], [-4.769, 7.596, 11.626], [1.567, 2.792, 11.744], [-4.926, 5.146, 13.138], [-2.089, 5.173, 13.301], [-7.726, 5.044, 13.355], [1.39, 5.586, 13.754], [-0.51, 3.194, 13.74], [-5.366, 7.42, 14.574], [-5.07, 2.993, 14.71], [-6.284, 9.606, 15.534], [-0.813, 5.896, 15.594], [0.994, 2.128, 15.594], [-1.903, 3.195, 15.882], [-6.792, 4.554, 16.51], [-3.617, 5.724, 16.476], [1.184, 5.156, 17.199], [-4.094, 2.672, 17.743], [-6.324, 7.564, 17.728], [-0.387, 2.609, 17.952], [-3.644, 7.634, 18.481], [-1.638, 4.824, 18.777], [-8.709, 5.375, 18.765], [-5.198, 5.093, 19.289], [-2.041, 1.787, 20.12], [1.333, 3.563, 19.996], [-3.298, 4.105, 20.903], [-7.201, 6.23, 20.765], [-2.075, 7.128, 20.682], [-5.036, 8.122, 20.687]]}}, {"contact_face": "(100)", "contact_strains_percent": [5.9, -1.8], "area_angstrom2": 64.1, "formula": "Al36Ga39Ir12N77Zr38", "electron_barrier_eV": 1.55, "hole_barrier_eV": 2.64, "interface_energy_J_per_m2": -0.23, "rough_electron_barrier_at_the_opposite_face_eV": 1.37, "k_mesh": [4, 4, 1], "largest_force_eV_per_angstrom": 0.068, "relaxation_settled": true, "thickest_mixed_layer_angstrom": 1.6, "contact_atoms": 50, "contact_atoms_over_3.6_angstrom_from_the_semiconductors": 31, "structure_from_the_learned_potential": {"lattice_angstrom": [[-3.145, 5.098, 0.0], [-9.436, -5.098, 0.0], [-2.929, -2.309, 42.59]], "species": ["Ir", "Zr", "Zr", "Zr", "Zr", "Zr", "Ir", "Ir", "Zr", "Zr", "N", "Zr", "Zr", "Ga", "Ga", "Ga", "Ga", "N", "N", "N", "N", "N", "N", "N", "N", "Al", "Al", "Al", "Al", "Ga", "Ga", "N", "Ga", "N", "Ga", "N", "N", "N", "N", "N", "N", "Al", "Al", "Al", "Al", "N", "N", "N", "N", "Ga", "Ga", "Ga", "Ga", "Al", "N", "Al", "N", "Al", "N", "Al", "N", "Ga", "N", "Ga", "N", "Ga", "N", "Ga", "N", "Al", "N", "Al", "N", "Al", "N", "Al", "N", "Ga", "N", "Ga", "N", "Ga", "N", "Ga", "N", "Al", "N", "Al", "N", "Al", "N", "Al", "N", "Ga", "N", "Ga", "N", "Ga", "N", "Ga", "N", "Al", "N", "Al", "N", "Al", "N", "Al", "N", "Ga", "N", "Ga", "N", "Ga", "N", "Ga", "N", "Al", "N", "Al", "N", "Al", "N", "Al", "N", "Ga", "N", "Ga", "N", "Ga", "N", "Ga", "N", "Al", "Al", "Al", "Al", "N", "N", "N", "N", "N", "Ga", "N", "Ga", "N", "N", "Ga", "Ga", "Al", "N", "Al", "Al", "Al", "N", "N", "N", "N", "N", "N", "N", "Zr", "Ga", "Ga", "Zr", "Ga", "Zr", "Zr", "Zr", "Ir", "Ir", "Zr", "Zr", "Zr", "Zr", "Zr", "Zr", "Zr", "Ir", "Ir", "Zr", "Zr", "Zr", "Zr", "Zr", "Ir", "Ir", "Zr", "Zr", "Zr", "Zr", "Zr", "Zr", "Zr", "Ir", "Ir", "Zr", "Zr", "Zr", "Zr", "Zr", "Ir"], "cartesian_positions_angstrom": [[-3.153, 0.395, -17.066], [-8.932, -4.691, -17.32], [-6.92, 0.447, -17.306], [-4.762, 2.946, -16.474], [-6.534, -2.647, -16.19], [-9.298, -1.624, -16.173], [-2.285, 3.175, -15.366], [-7.257, 2.748, -15.371], [-4.679, 0.236, -14.527], [-1.624, 0.507, -14.519], [-7.856, -2.129, -14.308], [-11.073, 0.499, -14.255], [-7.806, 0.178, -14.2], [-9.643, -2.349, -13.269], [-6.066, -2.394, -13.252], [-6.054, 2.565, -13.23], [-3.391, 2.615, -13.237], [-3.15, 0.554, -13.134], [-9.572, -4.334, -13.059], [-6.162, 0.454, -13.042], [-9.41, 0.693, -13.01], [-9.456, -1.842, -11.415], [-3.165, 3.233, -11.408], [-6.274, 3.178, -11.394], [-6.267, -1.908, -11.389], [-3.144, -0.02, -11.338], [-3.183, 5.13, -11.311], [-9.44, 0.034, -11.254], [-6.254, -0.029, -11.25], [-7.875, -2.553, -10.488], [-1.592, 2.551, -10.475], [-11.038, 0.589, -10.425], [-7.841, 2.52, -10.447], [-1.598, 0.588, -10.427], [-4.708, 2.532, -10.431], [-4.689, 0.57, -10.408], [-7.843, 0.564, -10.405], [-7.865, -1.896, -8.667], [-11.014, -1.886, -8.661], [-4.713, -1.897, -8.645], [-4.718, 3.212, -8.638], [-11.021, 0.009, -8.601], [-1.58, 0.011, -8.602], [-4.704, -0.002, -8.589], [-7.858, -0.004, -8.587], [-9.44, 0.576, -7.716], [-9.444, -4.514, -7.713], [-6.284, 0.575, -7.708], [-3.143, 0.584, -7.703], [-9.44, -2.552, -7.729], [-6.294, -2.558, -7.726], [-3.142, 2.547, -7.716], [-6.288, 2.539, -7.712], [-6.289, 0.005, -5.887], [-6.292, -1.889, -5.916], [-3.144, 0.008, -5.886], [-6.291, 3.212, -5.909], [-9.437, -5.087, -5.89], [-3.145, 3.214, -5.91], [-9.437, 0.007, -5.89], [-9.436, -1.887, -5.918], [-7.864, -2.548, -4.994], [-11.009, 0.584, -4.994], [-4.718, -2.548, -4.994], [-7.864, 0.584, -4.994], [-4.718, 2.55, -4.994], [-4.718, 0.584, -4.994], [-11.009, -2.548, -4.994], [-1.573, 0.584, -4.994], [-4.718, 0.012, -3.178], [-4.718, -1.881, -3.178], [-1.573, 0.012, -3.178], [-4.718, 3.217, -3.178], [-11.009, 0.012, -3.178], [-11.009, -1.881, -3.178], [-7.864, 0.012, -3.178], [-7.864, -1.881, -3.178], [-6.291, -2.548, -2.27], [-9.436, 0.584, -2.27], [-6.291, 2.55, -2.27], [-6.291, 0.584, -2.27], [-3.145, 2.55, -2.27], [-3.145, 0.584, -2.27], [-9.436, -2.548, -2.27], [-9.436, -4.514, -2.27], [-3.145, 0.012, -0.454], [-6.291, 3.217, -0.454], [-9.436, -5.086, -0.454], [-3.145, 3.217, -0.454], [-9.436, 0.012, -0.454], [-9.436, -1.881, -0.454], [-6.291, 0.012, -0.454], [-6.291, -1.881, -0.454], [-4.718, -2.548, 0.454], [-7.864, 0.584, 0.454], [-4.718, 2.55, 0.454], [-4.718, 0.584, 0.454], [-11.009, -2.548, 0.454], [-1.573, 0.584, 0.454], [-7.864, -2.548, 0.454], [-11.009, 0.584, 0.454], [-1.573, 0.012, 2.27], [-4.718, 3.217, 2.27], [-11.009, 0.012, 2.27], [-11.009, -1.881, 2.27], [-7.864, 0.012, 2.27], [-7.864, -1.881, 2.27], [-4.718, 0.012, 2.27], [-4.718, -1.881, 2.27], [-6.291, 2.55, 3.178], [-6.291, 0.584, 3.178], [-3.145, 2.55, 3.178], [-3.145, 0.584, 3.178], [-9.436, -2.548, 3.178], [-9.436, -4.514, 3.178], [-6.291, -2.548, 3.178], [-9.436, 0.584, 3.178], [-9.436, -5.086, 4.994], [-3.145, 3.217, 4.994], [-9.436, 0.012, 4.994], [-9.436, -1.881, 4.994], [-6.291, 0.012, 4.994], [-6.291, -1.881, 4.994], [-3.145, 0.012, 4.994], [-6.291, 3.217, 4.994], [-4.718, 2.557, 5.903], [-4.717, 0.59, 5.907], [-11.017, -2.552, 5.884], [-1.574, 0.582, 5.913], [-7.864, -2.542, 5.888], [-11.011, 0.594, 5.896], [-4.711, -2.545, 5.891], [-7.861, 0.589, 5.908], [-11.017, 0.008, 7.682], [-4.701, 0.014, 7.702], [-7.854, 0.018, 7.706], [-1.578, 0.005, 7.717], [-11.039, -1.883, 7.708], [-4.692, -1.881, 7.731], [-4.719, 3.212, 7.745], [-7.867, -1.874, 7.736], [-9.445, 0.609, 8.583], [-9.475, -2.552, 8.571], [-9.427, -4.509, 8.616], [-6.269, -2.542, 8.579], [-6.271, 0.584, 8.627], [-3.151, 0.578, 8.65], [-3.154, 2.546, 8.659], [-6.274, 2.555, 8.664], [-9.504, 0.078, 10.367], [-9.603, -1.792, 10.366], [-3.141, 5.119, 10.411], [-6.21, 0.01, 10.405], [-3.129, 0.016, 10.452], [-6.186, -1.902, 10.449], [-3.182, 3.233, 10.492], [-6.245, 3.204, 10.532], [-7.856, 0.467, 11.242], [-1.559, 0.661, 11.251], [-11.015, 0.664, 11.36], [-4.698, 0.529, 11.427], [-7.966, -2.352, 11.435], [-1.643, 2.694, 11.534], [-4.656, 2.639, 11.632], [-7.797, 2.534, 11.775], [-7.799, -0.281, 13.171], [-1.332, 0.463, 13.286], [-4.897, 0.369, 13.549], [-10.6, 0.683, 13.608], [-3.001, 3.112, 13.839], [-6.236, -2.037, 14.17], [-9.598, -2.064, 14.555], [-5.746, 3.282, 14.698], [-7.91, 1.056, 15.379], [-3.094, 1.395, 15.84], [-12.248, -0.226, 15.906], [-4.915, -1.015, 16.787], [-7.489, -2.562, 16.768], [-5.721, 1.75, 16.87], [-9.648, -0.505, 16.811], [-10.598, -2.804, 17.884], [-4.837, 4.129, 17.873], [-7.741, 0.686, 18.376], [-4.148, 0.959, 19.046], [-11.207, 0.387, 19.007], [-6.131, -1.893, 19.061], [-2.978, 3.231, 19.895], [-6.612, 3.035, 19.98], [-8.793, -1.701, 19.99], [-1.393, 0.654, 20.614], [-6.06, -0.113, 21.145], [-9.347, 1.436, 21.163], [-11.065, -1.119, 22.147], [-4.33, 2.444, 22.144], [-8.849, -3.3, 22.145], [-3.408, -0.465, 22.137], [-7.522, 2.294, 23.264], [-7.88, -0.976, 23.264], [-1.415, 0.667, 23.643], [-10.43, 1.097, 24.35], [-4.966, 0.232, 24.344], [-2.99, 3.206, 24.385]]}, "structure_relaxed_in_r2scan": {"lattice_angstrom": [[-3.145, 5.098, 0.0], [-9.436, -5.098, 0.0], [-3.005, -2.3, 42.491]], "species": ["Ir", "Zr", "Zr", "Zr", "Zr", "Zr", "Ir", "Ir", "Zr", "Zr", "N", "Zr", "Zr", "Ga", "Ga", "Ga", "Ga", "N", "N", "N", "N", "N", "N", "N", "N", "Al", "Al", "Al", "Al", "Ga", "Ga", "N", "Ga", "N", "Ga", "N", "N", "N", "N", "N", "N", "Al", "Al", "Al", "Al", "N", "N", "N", "N", "Ga", "Ga", "Ga", "Ga", "Al", "N", "Al", "N", "Al", "N", "Al", "N", "Ga", "N", "Ga", "N", "Ga", "N", "Ga", "N", "Al", "N", "Al", "N", "Al", "N", "Al", "N", "Ga", "N", "Ga", "N", "Ga", "N", "Ga", "N", "Al", "N", "Al", "N", "Al", "N", "Al", "N", "Ga", "N", "Ga", "N", "Ga", "N", "Ga", "N", "Al", "N", "Al", "N", "Al", "N", "Al", "N", "Ga", "N", "Ga", "N", "Ga", "N", "Ga", "N", "Al", "N", "Al", "N", "Al", "N", "Al", "N", "Ga", "N", "Ga", "N", "Ga", "N", "Ga", "N", "Al", "Al", "Al", "Al", "N", "N", "N", "N", "N", "Ga", "N", "Ga", "N", "N", "Ga", "Ga", "Al", "N", "Al", "Al", "Al", "N", "N", "N", "N", "N", "N", "N", "Zr", "Ga", "Ga", "Zr", "Ga", "Zr", "Zr", "Zr", "Ir", "Ir", "Zr", "Zr", "Zr", "Zr", "Zr", "Zr", "Zr", "Ir", "Ir", "Zr", "Zr", "Zr", "Zr", "Zr", "Ir", "Ir", "Zr", "Zr", "Zr", "Zr", "Zr", "Zr", "Zr", "Ir", "Ir", "Zr", "Zr", "Zr", "Zr", "Zr", "Ir"], "cartesian_positions_angstrom": [[-3.206, 0.444, -16.955], [-8.919, -4.721, -17.274], [-6.843, 0.428, -17.258], [-4.738, 2.932, -16.427], [-6.484, -2.787, -16.276], [-9.238, -1.6, -16.211], [-2.208, 3.308, -15.321], [-7.279, 2.714, -15.323], [-4.672, 0.216, -14.527], [-1.618, 0.554, -14.55], [-7.853, -2.132, -14.284], [-11.084, 0.652, -14.184], [-7.792, 0.104, -14.147], [-9.728, -2.285, -13.289], [-5.99, -2.374, -13.288], [-6.021, 2.582, -13.236], [-3.42, 2.658, -13.268], [-3.14, 0.577, -13.141], [-9.614, -4.292, -13.036], [-6.15, 0.466, -13.022], [-9.394, 0.695, -12.99], [-9.466, -1.822, -11.401], [-3.17, 3.251, -11.395], [-6.27, 3.196, -11.379], [-6.256, -1.904, -11.385], [-3.141, -0.0, -11.351], [-3.195, 5.147, -11.314], [-9.441, 0.052, -11.245], [-6.246, -0.024, -11.247], [-7.876, -2.535, -10.517], [-1.6, 2.57, -10.483], [-11.044, 0.609, -10.416], [-7.835, 2.533, -10.455], [-1.604, 0.609, -10.41], [-4.707, 2.549, -10.438], [-4.683, 0.587, -10.395], [-7.836, 0.577, -10.388], [-7.865, -1.89, -8.665], [-11.016, -1.876, -8.649], [-4.712, -1.889, -8.634], [-4.718, 3.22, -8.623], [-11.024, 0.02, -8.61], [-1.583, 0.02, -8.608], [-4.702, 0.007, -8.597], [-7.857, 0.002, -8.592], [-9.44, 0.583, -7.712], [-9.445, -4.506, -7.707], [-6.282, 0.581, -7.702], [-3.143, 0.592, -7.694], [-9.439, -2.543, -7.737], [-6.295, -2.551, -7.735], [-3.143, 2.554, -7.719], [-6.288, 2.544, -7.715], [-6.289, 0.006, -5.893], [-6.292, -1.89, -5.911], [-3.144, 0.009, -5.891], [-6.291, 3.212, -5.901], [-9.438, -5.085, -5.897], [-3.144, 3.215, -5.902], [-9.438, 0.009, -5.897], [-9.436, -1.887, -5.912], [-7.864, -2.548, -4.994], [-11.009, 0.584, -4.994], [-4.718, -2.548, -4.994], [-7.864, 0.584, -4.994], [-4.718, 2.55, -4.994], [-4.718, 0.584, -4.994], [-11.009, -2.548, -4.994], [-1.573, 0.584, -4.994], [-4.718, 0.012, -3.178], [-4.718, -1.881, -3.178], [-1.573, 0.012, -3.178], [-4.718, 3.217, -3.178], [-11.009, 0.012, -3.178], [-11.009, -1.881, -3.178], [-7.864, 0.012, -3.178], [-7.864, -1.881, -3.178], [-6.291, -2.548, -2.27], [-9.436, 0.584, -2.27], [-6.291, 2.55, -2.27], [-6.291, 0.584, -2.27], [-3.145, 2.55, -2.27], [-3.145, 0.584, -2.27], [-9.436, -2.548, -2.27], [-9.436, -4.514, -2.27], [-3.145, 0.012, -0.454], [-6.291, 3.217, -0.454], [-9.436, -5.086, -0.454], [-3.145, 3.217, -0.454], [-9.436, 0.012, -0.454], [-9.436, -1.881, -0.454], [-6.291, 0.012, -0.454], [-6.291, -1.881, -0.454], [-4.718, -2.548, 0.454], [-7.864, 0.584, 0.454], [-4.718, 2.55, 0.454], [-4.718, 0.584, 0.454], [-11.009, -2.548, 0.454], [-1.573, 0.584, 0.454], [-7.864, -2.548, 0.454], [-11.009, 0.584, 0.454], [-1.573, 0.012, 2.27], [-4.718, 3.217, 2.27], [-11.009, 0.012, 2.27], [-11.009, -1.881, 2.27], [-7.864, 0.012, 2.27], [-7.864, -1.881, 2.27], [-4.718, 0.012, 2.27], [-4.718, -1.881, 2.27], [-6.291, 2.55, 3.178], [-6.291, 0.584, 3.178], [-3.145, 2.55, 3.178], [-3.145, 0.584, 3.178], [-9.436, -2.548, 3.178], [-9.436, -4.514, 3.178], [-6.291, -2.548, 3.178], [-9.436, 0.584, 3.178], [-9.436, -5.086, 4.994], [-3.145, 3.217, 4.994], [-9.436, 0.012, 4.994], [-9.436, -1.881, 4.994], [-6.291, 0.012, 4.994], [-6.291, -1.881, 4.994], [-3.145, 0.012, 4.994], [-6.291, 3.217, 4.994], [-4.717, 2.556, 5.913], [-4.716, 0.591, 5.895], [-11.017, -2.552, 5.896], [-1.573, 0.584, 5.902], [-7.864, -2.542, 5.901], [-11.01, 0.595, 5.884], [-4.711, -2.543, 5.904], [-7.861, 0.592, 5.893], [-11.018, 0.014, 7.688], [-4.7, 0.019, 7.707], [-7.855, 0.025, 7.707], [-1.577, 0.01, 7.722], [-11.036, -1.88, 7.702], [-4.691, -1.878, 7.725], [-4.715, 3.214, 7.733], [-7.866, -1.869, 7.724], [-9.444, 0.618, 8.563], [-9.47, -2.545, 8.59], [-9.429, -4.499, 8.6], [-6.272, -2.535, 8.598], [-6.272, 0.592, 8.604], [-3.148, 0.586, 8.632], [-3.151, 2.552, 8.676], [-6.269, 2.558, 8.672], [-9.493, 0.086, 10.362], [-9.587, -1.785, 10.357], [-3.148, 5.13, 10.418], [-6.223, 0.02, 10.401], [-3.13, 0.03, 10.46], [-6.204, -1.893, 10.438], [-3.177, 3.249, 10.473], [-6.228, 3.219, 10.504], [-7.859, 0.529, 11.201], [-1.557, 0.681, 11.244], [-11.009, 0.675, 11.318], [-4.706, 0.534, 11.39], [-7.983, -2.341, 11.485], [-1.638, 2.744, 11.569], [-4.64, 2.672, 11.674], [-7.779, 2.595, 11.747], [-7.79, -0.207, 13.103], [-1.464, 0.491, 13.28], [-4.887, 0.335, 13.517], [-10.747, 0.536, 13.52], [-2.995, 3.074, 13.84], [-6.313, -2.008, 14.247], [-9.571, -2.094, 14.552], [-5.729, 3.258, 14.644], [-8.02, 1.102, 15.31], [-3.171, 1.401, 15.9], [-12.264, -0.26, 15.957], [-5.0, -1.004, 16.702], [-7.54, -2.619, 16.777], [-5.794, 1.707, 16.803], [-9.671, -0.497, 16.78], [-10.59, -2.866, 17.858], [-4.889, 4.124, 17.837], [-7.781, 0.669, 18.303], [-4.188, 0.916, 18.977], [-11.268, 0.359, 18.963], [-6.15, -1.904, 18.985], [-3.015, 3.186, 19.863], [-6.634, 2.976, 19.924], [-8.833, -1.695, 19.941], [-1.444, 0.641, 20.545], [-6.054, -0.187, 21.097], [-9.428, 1.464, 21.106], [-11.094, -1.105, 22.083], [-4.377, 2.378, 22.076], [-8.906, -3.299, 22.085], [-3.428, -0.504, 22.077], [-7.529, 2.231, 23.193], [-7.948, -0.91, 23.225], [-1.45, 0.642, 23.56], [-10.442, 1.102, 24.281], [-4.998, 0.186, 24.32], [-3.006, 3.174, 24.22]]}}], "notes_on_the_results": {"notes": ["in cell 2 one or more of the contact's atoms have at least four N neighbours, as in their nitride, which the mixed layer's thickness can miss; the barrier is that of this reacted interface", "in all of its cells the two crystals have mixed, so the interface isn't abrupt: the barrier there is that of the mixed layer found, and not of the contact's own crystal and face, and the interface energy includes the heat of that reaction, as far as this thin cell and short search let it go", "the search could add or remove atoms at the chemical potentials given, as if from a reservoir, and the interface energy includes what that gained; had the two crystals been their only source, with pure elements left over or the alloy's proportions shifted, the same cells would give 0.04 J/m², or less if those elements reacted in turn"]}, "run_times": ["structure search with the learned potential PET-MAD, 4 runs (192 to 205 atoms): 757 to 1,230 s each on 16 vCPUs (AMD EPYC).", "r²SCAN relaxation in our DFT code, 4 runs (192 to 205 atoms): 392 to 1,323 s each on 16 vCPUs (AMD EPYC, Intel Xeon).", "r²SCAN single point in our DFT code (203 atoms): 1,956 s on 16 vCPUs (AMD EPYC).", "r²SCAN single point in our DFT code, 3 runs (192 to 205 atoms): 292 to 600 s each on 16 vCPUs (AMD EPYC, Intel Xeon)."]}